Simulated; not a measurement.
{"formula": "BaHAsO4·H2O", "space_group": "Pbca", "property": "electric field gradients and quadrupole couplings", "method": {"name": "r²SCAN", "program": "dft", "known_error": "In our tests on 74 crystals, 83 quadrupole couplings of various elements lay typically 10% from the measured ones, and within 25% four times in five, though small ones can be far off."}, "notes": ["The gradients are for atoms at rest. Vzz is the tensor's principal value of largest size. A coupling is the size of eQVzz/h, for the isotope's tabulated quadrupole moment Q (Stone, IAEA, INDC(NDS)-0833, 2021). A site's number counts its element's sites in the structure's order.", "Our tests had no ²H. Where water or a CH₃, NH₃ or NH₄ group turns, a measured coupling is an average, and can be far smaller.", "The remaining notes are on the crystal's structure and ground state.", "The gap in r²SCAN is typically 20 to 30% too narrow, by our tests."], "caution": "Some of these results are doubtful; see the notes after them.", "structure": {"cell": {"a": 7.811, "b": 8.729, "c": 14.625}, "sites": [["Ba", "8c", 0.1383, 0.1847, 0.0826], ["H", "8c", 0.0471, 0.6745, 0.6329], ["H", "8c", 0.0951, 0.5992, 0.7277], ["H", "8c", 0.2747, 0.2548, 0.3081], ["As", "8c", 0.1513, 0.0602, 0.3866], ["O", "8c", 0.0089, 0.6616, 0.0667], ["O", "8c", 0.0913, 0.6107, 0.8453], ["O", "8c", 0.1196, 0.5964, 0.6617], ["O", "8c", 0.183, 0.5565, 0.4589], ["O", "8c", 0.2135, 0.1609, 0.2872]], "relaxed_in": "r²SCAN", "starting_structure": "a measured one from the Crystallography Open Database"}, "values": {"sites": {"Ba": {"Vzz_1e21_V_per_m2": 8.45, "asymmetry": 0.55, "isotope": "137Ba", "quadrupole_coupling_size_MHz": 48.2, "highest_NQR_line_MHz": 25.3}, "H1": {"Vzz_1e21_V_per_m2": 3.34, "asymmetry": 0.11, "isotope": "2H", "quadrupole_coupling_size_MHz": 0.23, "highest_NQR_line_MHz": 0.179}, "H2": {"Vzz_1e21_V_per_m2": 3.24, "asymmetry": 0.11, "isotope": "2H", "quadrupole_coupling_size_MHz": 0.224, "highest_NQR_line_MHz": 0.174}, "H3": {"Vzz_1e21_V_per_m2": 2.83, "asymmetry": 0.14, "isotope": "2H", "quadrupole_coupling_size_MHz": 0.196, "highest_NQR_line_MHz": 0.154}, "As": {"Vzz_1e21_V_per_m2": 10.3, "asymmetry": 0.08, "Vzz_axis": "towards a neighbouring O", "isotope": "75As", "quadrupole_coupling_size_MHz": 77.3, "highest_NQR_line_MHz": 38.7}, "O1": {"Vzz_1e21_V_per_m2": 12.4, "asymmetry": 0.13, "isotope": "17O", "quadrupole_coupling_size_MHz": 7.69, "highest_NQR_line_MHz": 2.3}, "O2": {"Vzz_1e21_V_per_m2": 12.8, "asymmetry": 0.02, "isotope": "17O", "quadrupole_coupling_size_MHz": 7.95, "highest_NQR_line_MHz": 2.38}, "O3": {"Vzz_1e21_V_per_m2": -12.3, "asymmetry": 0.87, "isotope": "17O", "quadrupole_coupling_size_MHz": 7.63, "highest_NQR_line_MHz": 2.06}, "O4": {"Vzz_1e21_V_per_m2": 12.9, "asymmetry": 0.11, "isotope": "17O", "quadrupole_coupling_size_MHz": 7.97, "highest_NQR_line_MHz": 2.38}, "O5": {"Vzz_1e21_V_per_m2": -12.3, "asymmetry": 0.83, "isotope": "17O", "quadrupole_coupling_size_MHz": 7.59, "highest_NQR_line_MHz": 2.06}}}, "ground_state": {"method": "r²SCAN", "program": "dft", "energy_above_hull_meV_per_atom": 0, "magnetic_order": "none"}, "notes_on_the_results": {"notes": ["Among the atoms of As, Vzz lies along 4 different directions.", "By Löwdin's projections, As's p orbital along the axis of Vzz holds 0.67 electrons, and the two across it 0.67 each on average. These counts move charge from anions to cations, so they compare only between sites with like neighbours, and to about 0.03 electron. In our tests an imbalance of under 0.2 electron followed the gradient poorly.", "Where the asymmetry is near 1, Vzz's sign and axis say little."]}, "run_times": {"this_property": ["r²SCAN single point with electric field gradients (80 atoms, 48 k-points): 34 s on 16 vCPUs (Intel Xeon).", "r²SCAN single point (80 atoms, 48 k-points): 58 s on 16 vCPUs (Intel Xeon).", "Together these used 25 vCPU-minutes."]}}